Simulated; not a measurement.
{"formula": "NiInF6", "space_group": "P-1", "property": "infrared spectrum", "method": {"name": "r²SCAN+U (U = 2.4 eV on Ni), from the harmonic vibrations at Γ and the Born charges, with those charges from Berry phases, and with the electronic permittivity in HSE06", "program": "dft", "known_error": "In our tests of r²SCAN on 200 measured infrared and Raman lines of 41 crystals, half of the frequencies were within 1.6% and nine in ten within 7%, soft ones worst, but no intensity was compared with a measurement; none of those tests was on a magnet."}, "notes": ["In our tests HSE06's electronic permittivity was 5% below the measured one in MnO, and 7 to 25% below PBEsol+U's in four oxides.", "By symmetry, the optical modes are 9Ag, seen in Raman spectra alone; and 12Au, seen in infrared spectra alone.", "Only a few kinds of bond are examined in naming a mode's motion, so it may also stretch others.", "The lines are at their harmonic, transverse frequencies. Stability away from Γ wasn't calculated. Intensities are areas, averaged over directions and for a mole of the formula as it's written. A relative one has the largest as 100, and is null where symmetry forbids the line. Only the main shares of the kinetic energy are given.", "The remaining notes are on the crystal's structure and ground state.", "In our tests on five chlorides and bromides, the gap in r²SCAN with a U was up to 1.5 eV too narrow. We have tested no fluoride, whose gap may be several eV too narrow.", "r²SCAN+U can choose the wrong magnetic order, or give one to a crystal that really has none.", "With a U, an order of the d orbitals can distort a crystal far more than it really does."], "caution": "Some of these results are doubtful; see the notes after them.", "structure": {"cell": {"a": 4.911, "b": 4.969, "c": 5.35, "alpha": 64.76, "beta": 62.79, "gamma": 62.14}, "sites": [["Ni", "1a", 0, 0, 0], ["In", "1h", 0.5, 0.5, 0.5], ["F", "2i", 0.0807, 0.7732, 0.7678], ["F", "2i", 0.2385, 0.6139, 0.2445], ["F", "2i", 0.372, 0.0893, 0.765]], "relaxed_in": "r²SCAN+U (U = 2.4 eV on Ni)", "starting_structure": "a calculated one, made by putting other elements into a structure from the Materials Project or the Crystallography Open Database and relaxing it with the learned potential PET-OMat"}, "values": {"infrared_active_lines": 12, "strongest_line_cm-1": 583, "its_intensity_km_per_mol": 547, "total_intensity_km_per_mol": 2079, "highest_polar_longitudinal_frequency_cm-1": 674, "lines": [{"frequency_cm-1": 140, "symmetry": "Ag", "relative_intensity": null, "raman_active": true, "kinetic_energy": "F 100%"}, {"frequency_cm-1": 146, "symmetry": "Au", "relative_intensity": 20, "raman_active": false, "kinetic_energy": "F 76%, In 23%"}, {"frequency_cm-1": 154, "symmetry": "Ag", "relative_intensity": null, "raman_active": true, "kinetic_energy": "F 100%"}, {"frequency_cm-1": 166, "symmetry": "Au", "relative_intensity": 16, "raman_active": false, "kinetic_energy": "F 59%, In 36%"}, {"frequency_cm-1": 170, "symmetry": "Au", "relative_intensity": 8, "raman_active": false, "kinetic_energy": "F 59%, In 33%"}, {"frequency_cm-1": 202, "symmetry": "Au", "relative_intensity": 10, "raman_active": false, "kinetic_energy": "F 52%, In 28%, Ni 20%"}, {"frequency_cm-1": 234, "symmetry": "Au", "relative_intensity": 5, "raman_active": false, "kinetic_energy": "F 70%, In 15%"}, {"frequency_cm-1": 238, "symmetry": "Ag", "relative_intensity": null, "raman_active": true, "kinetic_energy": "F 100%"}, {"frequency_cm-1": 269, "symmetry": "Ag", "relative_intensity": null, "raman_active": true, "kinetic_energy": "F 100%"}, {"frequency_cm-1": 275, "symmetry": "Au", "relative_intensity": 6, "raman_active": false, "kinetic_energy": "F 83%, Ni 16%"}, {"frequency_cm-1": 277, "symmetry": "Ag", "relative_intensity": null, "raman_active": true, "kinetic_energy": "F 100%", "motion": "stretches Ni–F"}, {"frequency_cm-1": 298, "symmetry": "Ag", "relative_intensity": null, "raman_active": true, "kinetic_energy": "F 100%"}, {"frequency_cm-1": 325, "symmetry": "Ag", "relative_intensity": null, "raman_active": true, "kinetic_energy": "F 100%"}, {"frequency_cm-1": 346, "symmetry": "Au", "relative_intensity": 22, "raman_active": false, "kinetic_energy": "Ni 58%, F 32%", "motion": "stretches Ni–F"}, {"frequency_cm-1": 368, "symmetry": "Au", "relative_intensity": 14, "raman_active": false, "kinetic_energy": "F 65%, Ni 23%"}, {"frequency_cm-1": 386, "symmetry": "Au", "relative_intensity": 13, "raman_active": false, "kinetic_energy": "F 68%, Ni 22%"}, {"frequency_cm-1": 447, "symmetry": "Ag", "relative_intensity": null, "raman_active": true, "kinetic_energy": "F 100%", "motion": "stretches Ni–F"}, {"frequency_cm-1": 524, "symmetry": "Au", "relative_intensity": 78, "raman_active": false, "kinetic_energy": "F 86%", "motion": "stretches Ni–F"}, {"frequency_cm-1": 583, "symmetry": "Au", "relative_intensity": 100, "raman_active": false, "kinetic_energy": "F 65%, Ni 35%", "motion": "stretches Ni–F"}, {"frequency_cm-1": 586, "symmetry": "Au", "relative_intensity": 87, "raman_active": false, "kinetic_energy": "F 66%, Ni 33%", "motion": "stretches Ni–F"}, {"frequency_cm-1": 596, "symmetry": "Ag", "relative_intensity": null, "raman_active": true, "kinetic_energy": "F 100%", "motion": "stretches Ni–F"}]}, "ground_state": {"method": "r²SCAN+U", "program": "dft", "energy_above_hull_meV_per_atom": 23, "magnetic_order": "ferromagnetic", "kind_of_order_is_decided_in_this_method": false}, "notes_on_the_results": {"notes": ["The second strongest line, at 586 cm⁻¹, is 87% as strong as the strongest, so a small error could make them change places.", "The Born charges, as means over directions and each element's atoms, are 2.63 for Ni, 3.61 for In and −1.04 for F. A line's dipole needn't follow from the mean Born charges, since their principal values run from −2.03 to −0.44 for F.", "The remaining notes are on the crystal's structure and ground state.", "The crystal's relaxation began in space group R-3 with 8 atoms in the primitive cell, and didn't keep that symmetry.", "The magnetic order is undecided, since the lowest states are too close to rank with confidence.", "The gap depends on the order: in r²SCAN+U and on the same k-points, another state, with opposed spins and no net moment, has a gap that is 0.15 eV wider."]}, "run_times": {"this_property": ["r²SCAN+U finite-difference Γ-point phonons with their ground state (8 atoms, 240 k-points, spin-polarised): 5.8 min on 16 vCPUs (Intel Xeon).", "r²SCAN+U single point with Berry-phase polarisation, 25 runs (8 atoms, 448 k-points, spin-polarised): 15 to 49 s each on 16 vCPUs, summing to 12 min.", "HSE06 single point (8 atoms, 100 k-points, spin-polarised): 6.4 min on 16 vCPUs (AMD EPYC).", "HSE06 DFPT permittivity and Born charges with their ground state (8 atoms, 100 k-points, further k-points of its own for the field's response, spin-polarised): 4.8 min on 16 vCPUs (AMD EPYC).", "Together these used 7.6 vCPU-hours."]}}